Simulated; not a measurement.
{"formula": "CaSn2O3", "space_group": "Pnma", "property": "core-level binding energy in X-ray photoemission", "of": {"line": "Ca 2p3/2"}, "method": {"name": "HSE06 without the valence electrons' spin–orbit coupling, with a core electron taken out of one atom in a supercell of 96 atoms, and the valence electrons relaxed (ΔSCF)", "program": "dft", "known_error": "In our tests without moments, this calculation in HSE06 missed 25 measured lines of B to Ti by 0.45 eV on average, mostly on the low side."}, "notes": ["The hole leaves the supercell charged. The DFT code adds 0.30 eV for its periodic images, with the electrons' permittivity of 5.4 to 5.8 that it gives in r²SCAN.", "Counted from the valence band's top, an energy tells as much of that top as of the atom's charge, and a spectrum that is counted from the Fermi level would lie higher.", "The energies are the calculation's own, with no measured line to set their scale. In the supercell, the DFT code's search for a lower state of the electrons was off. Satellites, vibrations and surfaces are left out.", "The remaining notes are on the crystal's structure and ground state.", "The gap in r²SCAN+rVV10 is typically 20 to 30% too narrow, by our tests."], "structure": {"cell": {"a": 5.722, "b": 13.943, "c": 5.387}, "sites": [["Ca", "4c", 0.2269, 0.25, 0.0368], ["Sn", "8d", 0.2339, 0.6029, 0.0032], ["O", "4c", 0.3175, 0.25, 0.6193], ["O", "8d", 0.0074, 0.6429, 0.7196]], "relaxed_in": "r²SCAN+rVV10", "starting_structure": "a calculated one from the Open Quantum Materials Database"}, "values": {"binding_energy_from_the_valence_band_top_eV": 344.21, "counted_from": "the valence band's top"}, "ground_state": {"method": "r²SCAN+rVV10", "program": "dft", "energy_above_hull_meV_per_atom": 114, "magnetic_order": "none"}, "notes_on_the_results": {"notes": ["The same calculation in plain r²SCAN gives 347.00 eV. Part of that difference is the core's own, and alike in all of the element's crystals."]}, "run_times": {"this_property": ["HSE06 single point (24 atoms, 24 k-points): 32 s on 16 vCPUs (AMD EPYC).", "r²SCAN DFPT permittivity and Born charges with their ground state (24 atoms, 48 k-points, further k-points of its own for the field's response): 38 s on 16 vCPUs (AMD EPYC).", "pydefect, image-charge correction: 2 s on 4 vCPUs (AMD EPYC).", "HSE06 ΔSCF core-level binding energy from a ground state and a spin-polarised core-hole run (96 atoms, 6 k-points): 76 min on 32 vCPUs (Intel Xeon).", "r²SCAN+rVV10 single point (24 atoms, 24 k-points): 18 s on 4 vCPUs (AMD EPYC).", "r²SCAN single point (24 atoms, 24 k-points): 18 s on 4 vCPUs (AMD EPYC).", "r²SCAN ΔSCF core-level binding energy from a ground state and a spin-polarised core-hole run (96 atoms, 6 k-points): 4.2 min on 16 vCPUs (AMD EPYC).", "Together these used 42 vCPU-hours."]}}